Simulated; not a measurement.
{"formula": "Y2ZnSi", "space_group": "P2_1/m", "property": "relaxed structure and formation energy", "method": {"name": "r²SCAN", "program": "dft", "known_error": "On alloys and other crystals with few anions or none in our tests, it missed measured formation enthalpies by 0.05 eV per atom and volumes by 1.5% on average. Its competing phases and elements may have used one too. Put on one zero, their energies agreed within 0.13 meV per atom in nine of ten, but about one magnetic run in fifty ended in another state."}, "notes": ["A learned potential took the relaxation's first steps, and DFT finished it. No distortion of lower symmetry was looked for, except any that an order of spins or orbitals brings, so the crystal may be unstable against one.", "The hull is built from a list of measured and predicted phases of these elements, in the same method. Most of those were relaxed by a learned potential and then loosely by DFT, which in a few left the potential's cell as it was.", "In our tests the cohesive energies of 22 transition metals missed by 0.4 eV per atom on average, and a compound carries its elements' errors in proportion.", "The states at the Fermi level are averaged over about 0.1 eV.", "A label such as Y1 counts that element's sites, in the structure's order.", "The formation energy is relative to hcp Y (ferromagnetic in r²SCAN, unlike the real metal; the moments lower it by about 40 meV per atom), hcp Zn and diamond Si."], "caution": "Some of these results are doubtful; see the notes after them.", "structure": {"cell": {"a": 5.78, "b": 4.033, "c": 8.311, "beta": 108.92}, "sites": [["Y", "2e", 0.2098, 0.25, 0.4288], ["Y", "2e", 0.7139, 0.25, 0.9296], ["Zn", "2e", 0.645, 0.25, 0.284], ["Si", "2e", 0.1441, 0.25, 0.7868]], "relaxed_in": "r²SCAN", "before_relaxation": {"source": "a calculated one from the Alexandria database", "space_group": "P2_1/m", "cell": {"a": 5.793, "b": 4.049, "c": 8.313, "beta": 108.92}, "sites": [["Y", "2e", 0.2082, 0.25, 0.4279], ["Y", "2e", 0.7159, 0.25, 0.9309], ["Zn", "2e", 0.6423, 0.25, 0.2856], ["Si", "2e", 0.1411, 0.25, 0.7874]]}}, "values": {"formation_energy_eV_per_atom": -0.658, "energy_above_hull_meV_per_atom": 16, "cohesive_energy_eV_per_atom": 4.25, "band_gap_eV": 0.0, "states_at_fermi_level_per_eV_per_atom": 0.62, "unenhanced_sommerfeld_coefficient_mJ_per_K2_per_mol_of_atoms": 1.46, "density_g_per_cm3": 4.92, "volume_Å3_per_atom": 22.91, "magnetic_order": "ferromagnetic", "kind_of_order_is_decided_in_this_method": true, "net_moment_μB_per_formula_unit": 0.63, "dimensions_of_bonding": 3, "is_polar": false, "nearest_neighbours_Å": {"Zn–Si": 2.52, "Y–Si": 3.01}, "neighbours": {"Y1": "3 Si (2 at 3.01 and 1 at 3.12 Å), 4 Zn (2 at 3.03, 1 at 3.09 and 1 at 3.12 Å) and 6 Y (2 at 3.64, 2 at 3.74 and 2 at 3.76 Å)", "Y2": "4 Si (2 at 3.01, 1 at 3.08 and 1 at 3.12 Å), 3 Zn (2 at 3.02 and 1 at 3.10 Å) and 6 Y (2 at 3.66, 2 at 3.72 and 2 at 3.74 Å)", "Zn": "2 Si at 2.52 Å (106° apart) and 7 Y at 3.02 to 3.12 Å", "Si": "2 Zn at 2.52 Å (106° apart) and 7 Y (4 at 3.01, 1 at 3.08 and 2 at 3.12 Å)"}, "lowest_mixture_of_other_formulas": [{"formula": "Y5Si3", "space_group": "P6_3/mcm", "share_of_atoms": 0.5, "formation_energy_eV_per_atom": -0.784, "structure_is_from": "the Materials Project"}, {"formula": "YZn2", "space_group": "Imma", "share_of_atoms": 0.375, "formation_energy_eV_per_atom": -0.453, "structure_is_by_analogy": true}, {"formula": "YSi", "space_group": "Cmcm", "share_of_atoms": 0.125, "formation_energy_eV_per_atom": -0.9, "structure_is_from": "the Materials Project"}], "energy_above_that_mixture_meV_per_atom": 16}, "notes_on_the_results": {"notes": ["Learned potentials relaxed some other structures of this formula and put them higher, and DFT didn't calculate them. The nearest is in space group Fm-3m, and is estimated to lie about 150 meV per atom higher.", "The relaxed crystal is itself among the listed phases, one from Alexandria.", "DFT often gives a metal weak moments that the real one lacks, so this one's may not be real."]}, "run_times": {"relaxation_and_ground_state": ["The learned potential PET-MAD, first guess at the structure, which DFT may not use (8 atoms): 11 s on 4 vCPUs (AMD EPYC).", "r²SCAN single point, 2 runs (8 atoms): 13 s (48 k-points, spin-polarised) and 14 s (240 k-points, light settings) on 4 vCPUs (AMD EPYC).", "r²SCAN single point, 10 runs: from 7 s to 25 s (both of those: 8 atoms, 240 k-points, spin-polarised, light settings) on 16 vCPUs (AMD EPYC), summing to 2.5 min.", "r²SCAN relaxation, 2 runs (8 atoms, 240 k-points): 15 s (5 steps) and 27 s (spin-polarised, 6 steps) on 16 vCPUs (AMD EPYC).", "r²SCAN single point with band energies (8 atoms, 480 k-points, bands at 327 k-points, spin-polarised): 18 s on 16 vCPUs (AMD EPYC).", "Together these used 59 vCPU-minutes."]}}